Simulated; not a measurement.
{"formula": "SmMnO3", "space_group": "Pnma", "property": "lattice thermal conductivity", "of": {"temperature_K": 600}, "method": {"name": "the phonons' Boltzmann equation with three-phonon, four-phonon and isotope scattering but none by spins, and wave-like tunnelling between branches, on forces from r²SCAN+U", "program": "Our DFT code, phono3py 4.13 and FourPhonon 1.3, with our own scripts for the force constants", "known_error": "In our test of r²SCAN near 300 K on 7 crystals with such strongly damped phonons, it was typically a factor of 1.4 from the measured value, and mostly too low. None of those was a metal or a magnet, or held hydrogen."}, "notes": ["The conductivity is a mean over directions, for the perfect lattice as it is at 0 K, whether or not that survives to this temperature.", "The force constants were fitted to the forces in 70 randomly displaced supercells, with Born charges found by perturbation theory in our DFT code with PBEsol+U, on the crystal as relaxed in that, with a U of 3.9 eV on Mn.", "The forces are those of the ferromagnetic state that was calculated, at 0 K. Heat that the spins carry is left out, and so is their scattering of phonons. That scattering would lower the lattice's part, above all where the spins are disordered. In our test at 300 K, MnF₂, MnO and MnTe, and NiO and Fe₂O₃ with a U, came out at 0.7 to 1.4 times their measured conductivities, but Cr₂O₃ at 3.4 times.", "The strongest bonds set the cubic forces' share, which says little of a loosely held atom.", "The carriers' medians are weighted by the heat that each mode carries, and that of the free path needn't be the product of the other two. These medians follow whichever modes still carry the heat, so more scattering can raise them.", "Branches are counted from the lowest at each wavevector.", "The phonons' mesh has 315 wavevectors, and a listed mode's share of the heat is that of all its equivalent wavevectors together. The modes nearest Γ also stand for the longer waves that the mesh misses, so their shares, and those of the lowest frequencies, depend on the mesh.", "Tunnelling between branches is in the conductivity, and is left out of the shares of the heat and of the medians.", "The 4f levels of Sm, which scatter phonons and hold heat in a real crystal, are left out.", "The heat capacity and the diffusivity too are the vibrations' alone.", "Wavevectors q are in the reciprocal axes of the conventional cell.", "Our tests of these vibrations against measurement had no crystal with a partly filled 4f shell in the core.", "The remaining notes are on the crystal's structure and ground state.", "Sm is calculated as trivalent, with its 4f electrons held in the core, so their moment and levels are left out. Its PAW file is pslibrary's, regenerated with an added f projector that was set by agreement with VASP.", "Sm's empty 4f level may really lie below the conduction band, and narrow the gap.", "In our tests on oxides, the gap in r²SCAN with a U missed measured ones by 0.5 eV on average, and was about as often too wide as too narrow.", "r²SCAN+U can choose the wrong magnetic order, or give one to a crystal that really has none."], "caution": "Some of these results are doubtful; see the notes after them.", "structure": {"cell": {"a": 5.867, "b": 7.503, "c": 5.365}, "sites": [["Sm", "4c", 0.0781, 0.25, 0.4833], ["Mn", "4a", 0, 0, 0], ["O", "4c", 0.4709, 0.25, 0.6004], ["O", "8d", 0.1785, 0.5492, 0.7087]], "relaxed_in": "r²SCAN+U (U = 1.7 eV on Mn)", "starting_structure": "a measured one from the Crystallography Open Database"}, "values": {"conductivity_W_per_m_K": 3.4, "conductivity_by_axis_W_per_m_K": {"a": 2.9, "b": 4.0, "c": 3.2}, "isotopically_pure_conductivity_W_per_m_K": 3.4, "conductivity_in_100_nm_grains_W_per_m_K": 2.8, "conductivity_by_axis_within_one_100_nm_grain_W_per_m_K": {"a": 2.3, "b": 3.4, "c": 2.6}, "frequency_below_which_heat_is_carried_in_100_nm_grains_cm-1": {"50%": 75, "90%": 422}, "percent_of_heat_by_the_lowest_three_branches_in_100_nm_grains": 60, "lattice_thermal_diffusivity_mm2_per_s": 1.0, "isochoric_heat_capacity_MJ_per_m3_K": 3.3, "heat_carriers": {"median_free_path_nm": 17, "median_speed_km_per_s": 2.9, "median_lifetime_ps": 4.8, "percent_of_heat_capacity_that_carries_half_the_heat": 0.67}, "frequency_below_which_heat_is_carried_cm-1": {"50%": 70, "90%": 379}, "percent_of_heat_by_frequency_cm-1": {"0 to 50": 32, "50 to 100": 40, "100 to 150": 8, "150 to 200": 2, "200 to 250": 2, "250 to 300": 2, "300 to 350": 1, "350 to 400": 3, "400 to 450": 2, "450 to 500": 2, "over 500": 4}, "percent_of_heat_by_branch": {"1": 19, "2": 25, "3": 24, "4": 2, "5": 2, "6": 1, "7 to 60": 26}, "modes_that_carry_the_most_heat": [{"branch": 3, "at": "q = (0, 0, 1/9)", "equivalent_wavevectors": 2, "frequency_cm-1": 41, "speed_km_per_s": 5.8, "lifetime_ps": 26, "percent_of_heat": 5.2}, {"branch": 2, "at": "q = (1/7, 0, 0)", "equivalent_wavevectors": 2, "frequency_cm-1": 30, "speed_km_per_s": 3.6, "lifetime_ps": 30, "percent_of_heat": 2.9}, {"branch": 3, "at": "q = (1/7, 1/5, 0)", "equivalent_wavevectors": 4, "frequency_cm-1": 74, "speed_km_per_s": 5.5, "lifetime_ps": 7.0, "percent_of_heat": 2.8}, {"branch": 3, "at": "q = (1/7, 1/5, 1/9)", "equivalent_wavevectors": 8, "frequency_cm-1": 84, "speed_km_per_s": 5.2, "lifetime_ps": 4.5, "percent_of_heat": 2.8}, {"branch": 2, "at": "q = (1/7, 1/5, 1/9)", "equivalent_wavevectors": 8, "frequency_cm-1": 45, "speed_km_per_s": 3.0, "lifetime_ps": 12, "percent_of_heat": 2.4}, {"branch": 3, "at": "q = (0, 1/5, 1/9)", "equivalent_wavevectors": 4, "frequency_cm-1": 71, "speed_km_per_s": 5.8, "lifetime_ps": 5.5, "percent_of_heat": 2.4}, {"branch": 2, "at": "q = (0, 1/5, 0)", "equivalent_wavevectors": 2, "frequency_cm-1": 33, "speed_km_per_s": 3.6, "lifetime_ps": 20, "percent_of_heat": 2.3}, {"branch": 3, "at": "q = (0, 1/5, 0)", "equivalent_wavevectors": 2, "frequency_cm-1": 56, "speed_km_per_s": 6.0, "lifetime_ps": 7.6, "percent_of_heat": 2.3}], "heat_capacity_weighted_anharmonic_linewidth_percent_of_frequency": 4.0, "cubic_forces_at_classical_thermal_displacements_percent_of_harmonic": 21, "four_phonon_percent_of_heat_carrying_phonons_scattering": 9, "tunnelling_percent_of_conductivity": 18}, "ground_state": {"method": "r²SCAN+U", "program": "our DFT code", "energy_above_hull_meV_per_atom": 0, "magnetic_order_without_4f_moments": "ferromagnetic"}, "notes_on_the_results": {"notes": ["The conductivity would be 8% higher without four-phonon scattering, and unchanged in the relaxation-time approximation.", "Our own correction for the longest sound waves, which phono3py's mesh samples poorly, gives 13% of the conductivity.", "The grains' walls are taken to scatter every phonon. The conductivity in grains includes 0.61 W/(m K) of tunnelling, which was calculated again with the walls' scattering added to the modes' widths. The values by axis within one grain include tunnelling.", "Tunnelling isn't calculated again for the mean values without four-phonon scattering and with one isotope of each element, but is held at 0.61 W/(m K).", "By the fitted force constants, the lowest optical mode at Γ is 89 cm⁻¹, moving the atoms mostly along b, with 84% of its kinetic energy on Sm and 12% on Mn; and the lowest mode of the waves that double the cell, at q = (1/2, 0, 1/2), is 70 cm⁻¹, with 80% of its kinetic energy on Sm and 11% on Mn. A mode can be low because its atoms are heavy, so these shares needn't show which atom is held most loosely.", "At 600 K its phonons are strongly damped. Heat then also shifts their frequencies, which is left out, and can change the value by a third or more.", "A separate calculation of its harmonic spectrum, by frozen waves, found no imaginary mode at its own wavevectors.", "The remaining notes are on the crystal's structure and ground state.", "The gap depends on the magnetic order: on the k-points of the final runs in r²SCAN+U, an order with opposed spins at +4.5 meV per Mn has a gap about 1.0 eV wider than the given order's."]}, "run_times": {"this_property": ["Drawing of randomly displaced supercells: 3 s on 4 vCPUs (AMD EPYC).", "Our DFT code, r²SCAN+U single point, 74 runs (spin-polarised): from 57 s (60 atoms, 3×3×3 k-mesh) to 6.6 min (100 atoms, 48 k-points) on 16 vCPUs (AMD EPYC), summing to 2.8 h.", "Our DFT code, PBEsol+U single point, 5 runs (20 atoms, spin-polarised): from 7 s (24 k-points, light settings) to 50 s (160 k-points) on 4 vCPUs (AMD EPYC), summing to 1.7 min.", "Our DFT code, PBEsol+U single point (20 atoms, 192 k-points, spin-polarised): 14 s on 16 vCPUs (AMD EPYC).", "Our DFT code, PBEsol+U search for the lowest filling of the orbitals, 2 runs (20 atoms, 18 k-points, spin-polarised, light settings): 5 to 9 s each on 4 vCPUs (AMD EPYC).", "Our DFT code, PBEsol+U relaxation (20 atoms, 72 k-points, spin-polarised, 7 steps): 59 s on 16 vCPUs (AMD EPYC).", "Our DFT code, PBEsol+U single point with band energies, 2 runs (20 atoms, 160 k-points, spin-polarised): 20 s (bands at 13 k-points) and 31 s (bands at 117 k-points) on 16 vCPUs (AMD EPYC).", "Our DFT code, PBEsol+U DFPT permittivity and Born charges with their ground state (20 atoms, 160 k-points, 640-point k-mesh for the field's response in a reduced basis, spin-polarised): 8.9 min on 16 vCPUs (AMD EPYC).", "phono3py and FourPhonon, phonon Boltzmann transport with three-phonon scattering and randomly sampled four-phonon processes, after a fit of force constants to given forces (20 atoms, 315 three-phonon q-points): 4.7 min on 16 vCPUs (Intel Xeon).", "Together these used 49 vCPU-hours."]}}